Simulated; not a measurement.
{"formula": "SrCo3Ge2", "space_group": "P6_3/mmc", "property": "orbital make-up of the electronic states", "method": {"name": "r²SCAN, with Löwdin's projections of the states", "program": "our DFT code", "known_error": "In our tests on 61 crystals, our DFT code and VASP agreed within 0.05 eV on a centre and 1 point on a share nine times in ten, but another choice of orbitals often changes a share by 10 to 60% of itself, and typically moves a centre by 0.1 eV, or by 0.3 for an early metal's d and 0.7 for a metal's p."}, "notes": ["Our DFT code projects the states on free atoms' orbitals, made orthogonal by Löwdin's method, and our own script averages over energy, so counts and shares are approximate.", "A shell's centre is the mean energy of the middle 80% of its filled states, over all its element's atoms, and its marks are the means around their 10% and 90% points. Its count includes its share of the bonds, so a formally empty shell has one too.", "Energies are from the Fermi level, and states are counted down to −12 eV, or −17 for Ge 4s and Ge 4p. A shell may have gaps between its marks, so its centre is a mean and needn't be a level. Weight in a distant band can pull a mark far out, and the centre too.", "Densities of states are of both spins, and are converged to about 5%, except beside narrow peaks and in dips. Those at the Fermi level are averaged over about 0.1 eV, so beside a steep edge they take in its tail.", "The rest of the states lies in shells that aren't named, such as most elements' outer s, or in no orbital, as between the atoms. Most metals' empty p shells aren't projected on, so their neighbours' counts and shares take in part of that weight.", "The empty d shell of Sr is projected on for the shares, and not for the counts.", "The d shell of Sr is wide enough to take in part of the neighbours' states, so its weight at the Fermi level can be too high.", "The remaining notes are on the crystal's structure and ground state.", "r²SCAN puts the magnetic metals Cr, Fe and Co too low in energy beside many of their compounds, so one that has been made can seem unstable, most of all where that element is among its competing phases.", "r²SCAN can give a metal moments that are too large, or that the real one lacks, and can choose the wrong order."], "structure": {"cell": {"a": 4.017, "c": 14.609}, "sites": [["Sr", "2b", 0, 0, 0.25], ["Co", "2a", 0, 0, 0], ["Co", "4f", "1/3", "2/3", 0.056], ["Ge", "4f", "1/3", "2/3", 0.605]], "relaxed_in": "r²SCAN", "starting_structure": "a calculated one from the Alexandria database"}, "values": {"filled_shells": {"Co 3d": {"electrons_per_atom": 7.8, "centre_eV": -2.69, "lower_mark_eV": -4.8, "upper_mark_eV": -0.9}, "Ge 4s": {"electrons_per_atom": 1.6, "centre_eV": -9.04, "lower_mark_eV": -10.6, "upper_mark_eV": -4.1}, "Ge 4p": {"electrons_per_atom": 3.4, "centre_eV": -3.25, "lower_mark_eV": -5.5, "upper_mark_eV": -0.9}}, "states_at_the_fermi_level_per_eV_per_atom": 0.52, "mean_states_per_eV_per_atom_in_ranges_from_the_fermi_level": {"−1.5 to 0 eV": 0.77, "−0.3 to 0 eV": 0.48, "0 to 0.3 eV": 0.82, "0 to 1.5 eV": 0.74}, "shares_at_the_fermi_level_percent": {"Co 3d": 67, "Ge 4p": 16, "Sr 4d": 11, "Ge 4s": 1, "the rest": 5}, "states_at_the_fermi_level_per_eV_per_atom_of_its_element": {"Sr 4d": 0.34, "Co 3d": 0.69, "Ge 4s": 0.018, "Ge 4p": 0.25}}, "ground_state": {"method": "r²SCAN", "program": "our DFT code", "energy_above_hull_meV_per_atom": 42, "magnetic_order": "antiferromagnetic"}, "notes_on_the_results": {"notes": ["Within 1.5 eV of the Fermi level the density of states, per eV and atom and averaged over about 0.1 eV, is highest (1.30) at −1.15 eV. It stays above half of that from −1.68 to −0.53 eV, which reaches beyond those 1.5 eV. Within 1.5 eV of the Fermi level it is lowest (0.43) at −0.40 eV."]}, "run_times": {"this_property": ["Our DFT code, r²SCAN single point with density of states, 2 runs (12 atoms, 300 k-points, 1,805-point k-mesh for the density of states, spin-polarised): 38 to 40 s each on 16 vCPUs (AMD EPYC).", "Of these, the runs added for the analysis of the shells (methods run: r²SCAN) used 10 vCPU-minutes.", "Of these, the runs added for the analysis of the Fermi level (methods run: r²SCAN) used 11 vCPU-minutes.", "A calculation may also rest on runs that weren't added for it."]}}